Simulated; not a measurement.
{"formula": "MgZn4S5", "space_group": "P3m1", "property": "point defect", "of": {"defect": "Zn vacancy", "site": ["Zn", "1b", "1/3", "2/3", 0.7007]}, "method": {"name": "HSE06 supercell at one k-point, with the atoms held where r²SCAN left them after a search in PBEsol, and corrected for its size", "program": "VASP 6.6.1, with our DFT code for the band gap and the permittivities, and pydefect 0.10.1 for the correction", "known_error": "This sort of defect wasn't checked systematically, but donors' levels deeper than 0.1 eV were 0.3 eV from measured ones on average, and anion vacancies' 0.5 eV; it binds localised holes less deeply than our study in r²SCAN, by up to 2 eV in the widest gaps."}, "notes": ["At a charge of 0 or above, the vacancy's holes can bond the anions around it in many ways. So further starting structures brought those anions together, or moved one towards the empty site. The most promising new structures, if any, were also relaxed in r²SCAN, and count where it finds them clearly lower. A still lower one isn't ruled out.", "Only the nearest neighbours are listed, so longer bonds may be left out.", "The remaining notes are on the crystal's structure and ground state.", "The gap in r²SCAN is typically 20 to 30% too narrow, by our tests."], "caution": "Some of these results are doubtful; see the notes after them.", "values": {"host_band_gap_eV": 3.45, "stable_charges": null, "transition_levels": [{"charges": "+2/-1", "above_valence_band_eV": null, "below_conduction_band_eV": null}, {"charges": "-1/-2", "above_valence_band_eV": 1.09, "below_conduction_band_eV": 2.36}]}, "structure": {"cell": {"a": 3.844, "c": 31.549}, "sites": [["Mg", "1a", 0, 0, 0], ["Mg", "1a", 0, 0, 0.2048], ["Zn", "1a", 0, 0, 0.4055], ["Zn", "1a", 0, 0, 0.6023], ["Zn", "1a", 0, 0, 0.7991], ["Zn", "1b", "1/3", "2/3", 0.1022], ["Zn", "1b", "1/3", "2/3", 0.3071], ["Zn", "1b", "1/3", "2/3", 0.5039], ["Zn", "1b", "1/3", "2/3", 0.7007], ["Zn", "1b", "1/3", "2/3", 0.8974], ["S", "1a", 0, 0, 0.1269], ["S", "1a", 0, 0, 0.3313], ["S", "1a", 0, 0, 0.5281], ["S", "1a", 0, 0, 0.725], ["S", "1a", 0, 0, 0.9221], ["S", "1b", "1/3", "2/3", 0.0283], ["S", "1b", "1/3", "2/3", 0.2331], ["S", "1b", "1/3", "2/3", 0.4297], ["S", "1b", "1/3", "2/3", 0.6266], ["S", "1b", "1/3", "2/3", 0.8233]], "relaxed_in": "r²SCAN", "starting_structure": "a calculated one from the Alexandria database"}, "ground_state": {"method": "r²SCAN", "program": "our DFT code", "energy_above_hull_meV_per_atom": 18, "magnetic_order": "none"}, "notes_on_the_results": {"notes": ["Charges from +2 to −2 were calculated, in a supercell of 180 atoms whose images lie 11.5 Å apart. There, at one mean-value k-point, away from Γ, VASP relaxed 32 defect structures with PBEsol, and then, with r²SCAN, the best at each charge that the defect held. A relaxation stops, often at its first step in the second functional, once it is predicted to gain under 4 meV more in the first or 8 meV in the second, and that gain is counted. One that runs out of steps may have up to 50 meV left. The size correction (after Kumagai and Oba) uses a static permittivity of 8.0 to 8.2 by axis. Of three sites it is on the one that is lowest at a charge of −2, by 0.01 and 0.15 eV in PBEsol. Its other charges were started only there, and on another site its levels may differ. Of the eight sites that Zn has, only three were calculated.", "VASP then ran HSE06 on five of the defect's structures and on the perfect cell, with the atoms held. Those are the states that were stable in r²SCAN or might become so, and the hybrid hasn't tested any other charge. The valence-band top is the perfect cell's highest level, moved by r²SCAN's step from its k-point to the true top, and the gap of 3.5 eV is HSE06's by our DFT code.", "As the Fermi level rises through the gap, the defect's charge seems to go from +2 to −1, then −2. (+2/−1) isn't settled: at a charge of 0, a further hole may well be held like the one before it, but this method can't show by how much. Whatever that state's energy, the charges +1 and −1 cross 0.47 eV above the valence-band top and 2.98 eV below the conduction-band bottom, so the acceptor level is at least that deep. The charge of +2 may not be stable at all, since the state at a charge of 0 may lie lower. (−1/−2) lies 1.09 eV above the valence-band top and 2.36 eV below the conduction-band bottom.", "Counting from the valence-band top, the study from r²SCAN's energies, in the same gap, has (+2/−1) unsettled at 0.64 eV; (−1/−2) at 1.43 eV. That study's energy at a charge of −1 isn't plain r²SCAN's, whose self-interaction tends to spread a carrier. The trapped hole's energy is taken from its orbital, as calculated in the same structure without that carrier. Not all of that study's levels are settled.", "At a charge of −2, its 4 nearest S (at first 2.35 Å away) move about 0.05 Å inwards. At a charge of −1, with one unpaired electron and 58% of the atoms' spin on one S, its 4 nearest S (at first 2.35 Å away) move by up to 0.2 Å outwards and 0.1 Å inwards. At a charge of +2, one S atom nearby moves 2.1 Å, into the empty site, and then has 2 S at 2.09 Å.", "With self-interaction taken out, the study in r²SCAN traps a hole 1.43 eV from the valence-band top, at a charge of −1. Methods can differ by half an eV or more on such a carrier, even on one structure.", "These further numbers aren't settled. By HSE06's own states, at +2, +1, −1 and −2, (+2/−1) lies 0.85 eV above the valence-band top.", "HSE06 often makes so wide a gap too narrow, by a few tenths of an eV or, in the widest, by over 2 eV, so levels may lie further from one edge or both than is given, and one just inside the true gap may be missed."]}, "run_times": {"this_property": ["Our DFT code, r²SCAN single point (20 atoms, 36 k-points): 17 s on 4 vCPUs (AMD EPYC).", "Our DFT code, HSE06 single point (20 atoms, 36 k-points): 94 s on 16 vCPUs (AMD EPYC).", "Our DFT code, r²SCAN single point with band energies (20 atoms, 64 k-points, bands at 4 k-points): 37 s on 4 vCPUs (AMD EPYC).", "Our DFT code, r²SCAN DFPT Γ-point phonons, permittivity and Born charges with their ground state (20 atoms, 49 k-points, further k-points of its own for the field's response): 2.1 min on 16 vCPUs (AMD EPYC).", "pydefect, finite-size charge corrections, 42 runs: 2 to 8 s each on 4 vCPUs, summing to 2.8 min.", "Its runs, timed or not, include those on the perfect crystal, and the semilocal search for the defect's structures."]}}